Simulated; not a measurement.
{"formula": "Rb2InAcCl6", "space_group": "P2_1/c", "property": "Bader charges", "method": {"name": "r²SCAN+rVV10, with Bader's analysis of the density", "program": "our DFT code", "known_error": "In our tests on over 100 crystals, our DFT code's and VASP's mean charges of an element differed by 0.01 e in the median, and by about 0.3 e at most, in perchlorates, where our DFT code's match a calculation with all the electrons."}, "notes": ["A Bader charge is not an oxidation state: in a salt it's usually smaller, and in an alloy it also counts how the atoms share the space.", "Our own script averages the atoms' charges, and gives any maximum of the density on a bond between two like atoms of a non-metal or metalloid to those atoms.", "The values leave out spin–orbit coupling.", "The remaining notes are on the crystal's structure and ground state.", "The gap of a halide in r²SCAN+rVV10 is typically 25 to 35% too narrow, by our tests."], "values": {"mean_charges_e": {"Rb": 0.87, "In": 0.81, "Ac": 2.24, "Cl": -0.8}, "mean_basin_volumes_Å3": {"Rb": 28.9, "In": 31.2, "Ac": 24.5, "Cl": 37.8}}, "structure": {"cell": {"a": 7.667, "b": 8.368, "c": 12.697, "beta": 121.59}, "sites": [["Rb", "4e", 0.202, 0.0844, 0.741], ["In", "2a", 0, 0, 0], ["Ac", "2d", 0.5, 0, 0.5], ["Cl", "4e", 0.1399, 0.1764, 0.4457], ["Cl", "4e", 0.252, 0.7149, 0.4224], ["Cl", "4e", 0.4016, 0.0654, 0.2528]], "relaxed_in": "r²SCAN+rVV10", "starting_structure": "a calculated one from the Alexandria database"}, "ground_state": {"method": "r²SCAN+rVV10", "program": "our DFT code", "energy_above_hull_meV_per_atom": 105, "magnetic_order": "none"}, "notes_on_the_results": {"notes": ["The basins leave out 2% of the cell, where the density is under 0.001 electrons per bohr³."]}, "run_times": {"this_property": ["Our DFT code, r²SCAN+rVV10 single point with Bader charges (20 atoms, 60 k-points): 47 s on 16 vCPUs (Intel Xeon)."]}}